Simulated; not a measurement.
{"formula": "BaPtTeO6", "space_group": "P312", "property": "Seebeck coefficient against doping and temperature", "of": {"carriers": "electrons"}, "method": {"name": "Boltzmann equation at a constant relaxation time, on HSE06's bands with spin–orbit coupling, as our own script fitted them to its levels and r²SCAN's", "program": "The DFT code and BoltzTraP2 26.3.1", "known_error": "In our only tests with gaps over 1 eV in r²SCAN, on three oxides and TiCoSb, whose gaps reach 2.2 eV, it fell short of all 14 measured coefficients, typically by a third."}, "notes": ["BoltzTraP2 interpolated the bands from 69 k-points that symmetry leaves distinct, and misses further points near the edges by about 2 meV.", "Each mass is that of one parabolic band with as many electrons and the same conductivity or Seebeck coefficient.", "The values without an axis are for grains of all orientations side by side.", "While one sign of carrier conducts, the coefficient depends on how the relaxation time changes with energy, and not on its length. The second set of values has scattering in proportion to the density of states, which in doped crystals missed measurements by more, nearly always falling short, and sometimes had the wrong sign.", "Doping only moves the Fermi level in the static crystal's bands, which is crude at 10²¹ per cm³. Phonon drag and polarons are left out, and whether the crystal can be so doped or so heated isn't calculated.", "The remaining notes are on the crystal's structure and ground state.", "In our tests on compounds of Rh, Ir, Pd, Pt or Au with oxygen or a halogen, the gap in r²SCAN was typically 30 to 50% narrower than HSE06's, which may itself be too wide.", "With spin–orbit coupling a gap in r²SCAN is usually too narrow, so it needn't be nearer the real one than the gap without."], "structure": {"cell": {"a": 5.255, "c": 5.831}, "sites": [["Ba", "1a", 0, 0, 0], ["Pt", "1d", "1/3", "2/3", 0.5], ["Te", "1f", "2/3", "1/3", 0.5], ["O", "6l", 0.3773, 0.01, 0.6865]], "relaxed_in": "r²SCAN", "starting_structure": "a calculated one, made by putting other elements into a structure from the Materials Project or the Crystallography Open Database and relaxing it with the learned potential PET-OMat"}, "values": {"net_doping_per_cm3": [1e+18, 1e+19, 1e+20, 1e+21], "seebeck_coefficient_microvolt_per_K": {"300 K": [-558, -362, -184, -92], "600 K": [-694, -496, -306, -148], "900 K": [-759, -561, -365, -181]}, "seebeck_coefficient_with_scattering_by_density_of_states_microvolt_per_K": {"300 K": [-482, -286, -107, -12], "600 K": [-590, -392, -201, -61], "900 K": [-664, -466, -272, -108]}, "seebeck_coefficient_by_axis_microvolt_per_K": {"a": {"300 K": [-562, -366, -189, -95], "600 K": [-700, -502, -310, -150], "900 K": [-761, -563, -367, -182]}, "c": {"300 K": [-520, -323, -134, 12], "600 K": [-618, -420, -228, -100], "900 K": [-711, -514, -321, -174]}}, "conductivity_over_relaxation_time_1e18_per_ohm_m_s": {"300 K": [0.019, 0.18, 1.7, 12], "600 K": [0.014, 0.14, 1.3, 11], "900 K": [0.011, 0.11, 1.1, 9.6]}, "conductivity_over_relaxation_time_by_axis_1e18_per_ohm_m_s": {"a": {"300 K": [0.025, 0.25, 2.3, 18], "600 K": [0.019, 0.19, 1.9, 16], "900 K": [0.016, 0.16, 1.5, 14]}, "c": {"300 K": [0.0061, 0.06, 0.49, 1.0], "600 K": [0.0028, 0.027, 0.24, 1.1], "900 K": [0.0016, 0.016, 0.15, 1.0]}}, "fermi_level_above_the_conduction_band_bottom_eV": {"300 K": [-0.1, -0.04, 0.03, 0.15], "600 K": [-0.28, -0.16, -0.03, 0.12], "900 K": [-0.48, -0.31, -0.12, 0.08]}, "conductivity_mass_in_electron_masses": {"300 K": [1.5, 1.5, 1.6, 2.3], "600 K": [2.0, 2.0, 2.1, 2.6], "900 K": [2.6, 2.6, 2.6, 2.9]}, "seebeck_mass_in_electron_masses": {"300 K": [1.6, 1.7, 1.8, 3.3], "600 K": [2.4, 2.4, 2.5, 3.0], "900 K": [2.6, 2.6, 2.6, 2.7]}, "highest_power_factor_over_relaxation_time_1e10_W_per_m_K2_s": {"300 K": 10, "600 K": 24, "900 K": 31}, "doping_at_that_power_factor_per_cm3": {"300 K": 1e+21, "600 K": 1e+21, "900 K": 1e+21}, "seebeck_coefficient_at_that_power_factor_microvolt_per_K": {"300 K": -92, "600 K": -148, "900 K": -181}, "with_a_coefficient_of_at_least_100_microvolt_per_K": {"highest_power_factor_over_relaxation_time_1e10_W_per_m_K2_s": {"300 K": 9.2}, "doping_at_that_power_factor_per_cm3": {"300 K": 7e+20}, "seebeck_coefficient_at_that_power_factor_microvolt_per_K": {"300 K": -100}}, "gap_of_these_bands_eV": 3.77}, "ground_state": {"method": "r²SCAN", "program": "dft", "energy_above_hull_meV_per_atom": 0, "magnetic_order": "none"}, "notes_on_the_results": {"notes": ["The bands are r²SCAN's, corrected by a fit to HSE06's own levels at 40 k-points. Near the edges the fit misses a point that is left out of it by about 1 meV, on average.", "The bands have a gap of 3.77 eV, against a gap of 2.48 eV in r²SCAN with spin–orbit coupling.", "Within 0.3 eV of their bottom, the conduction bands have minima at a point near k = (0.33, 0.33, 0.07) (2 valleys, in one spin–orbit branch) and at a point near k = (0.33, 0.33, 0.07) (2 valleys, in one spin–orbit branch, 0.14 eV higher). Here k is in the reciprocal axes of the conventional cell. Valleys with a barrier of under 15 meV between them count as one. Where the coupling parts the spins, a valley that is named for a point may lie beside it.", "The highest power factor is sought among the dopings of 10¹⁷ to 10²¹ per cm³ that give the coefficient the carriers' own sign, and leave the Fermi level within 0.5 eV of the gap. At 300, 600 and 900 K it is still rising at one of those limits. At 300 K its coefficient is under 100 μV/K in size, so the carriers' own conduction of heat would leave a poor thermoelectric."]}, "run_times": {"this_property": ["r²SCAN+SOC single point with band energies, 2 runs (9 atoms, 81 k-points): 12 s (bands at 44 k-points) and 13 s (bands at 53 k-points) on 16 vCPUs (AMD EPYC).", "r²SCAN+SOC single point with band energies (9 atoms, 81 k-points, bands at 9 k-points): 19 s on 4 vCPUs (AMD EPYC).", "Gaussian-process model of a hybrid's correction to the bands, 3 runs: 1 s each on 4 vCPUs (Intel Xeon), summing to 3 s.", "HSE06+SOC single point with band energies, 2 runs (9 atoms, 48 k-points, light settings): 2.1 min (bands at 13 k-points) and 2.3 min (bands at 18 k-points) on 16 vCPUs (AMD EPYC).", "BoltzTraP2, band interpolation and Boltzmann transport (9 atoms, 12 bands, 69 irreducible k-points): 8 s on 4 vCPUs (Intel Xeon).", "BoltzTraP2, band interpolation and search for valleys (9 atoms, 12 bands, 69 irreducible k-points): 2 s on 4 vCPUs (Intel Xeon).", "Together these used 79 vCPU-minutes."]}}